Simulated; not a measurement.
{"formula": "Mn3O4", "space_group": "I4_1/amd", "property": "each d shell's own U and V, and the gap and moments with them", "method": {"name": "linear response for U and V in r²SCAN, starting from the crystal as relaxed in r²SCAN+U (U = 1.7 eV on Mn)", "program": "dft", "settings": {"element": "Mn"}, "run_in": "r²SCAN+U+V", "as_run": ["The DFT code calculated U and V by linear response in r²SCAN, from small finite shifts of the levels, in the ground state's magnetic order and with no atom moved, and repeated that until they were self-consistent."], "by_quantity": ["band gap, spin moment of Mn: r²SCAN with its own U and V"], "in_general": "U, the repulsion within a d shell, and V, that with the ligands' p shells, come from their occupations' response to shifted levels, self-consistently in r²SCAN, on the ground state's structure and magnetic order. A U belongs to its functional and orbitals, here the 2+ ions'. Gaps missed measured ones by 0.4 eV on average in chlorides, bromides and chalcogenides, and 1 in oxides. MnF₂'s is over 3 eV too narrow. The DFT code calculates the states, their responses and each U and V. Our own scripts take means, gaps and orbitals' shares from its outputs, and the middle of any V that it gives only as a range.", "caveats": ["U and V are calculated, but the orbitals on which they act were chosen here partly for giving gaps nearer to some measured ones, perhaps including this crystal's."]}, "notes": ["The DFT code calculated U and V by linear response in r²SCAN, from small finite shifts of the levels, in the ground state's magnetic order and with no atom moved, and repeated that until they were self-consistent."], "structure": {"origin_choice": 2, "cell": {"a": 5.78, "c": 9.48}, "sites": [["Mn", "4a", 0, 0.75, 0.125], ["Mn", "8d", 0, 0, 0.5], ["O", "16h", 0, 0.0277, 0.258]], "relaxed_in": "r²SCAN+U (U = 1.7 eV on Mn)", "starting_structure": "a measured one from the Crystallography Open Database"}, "values": {"mean_U_by_linear_response_in_r²SCAN_in_eV": 6.41, "mean_V_to_the_ligands_by_linear_response_in_r²SCAN_in_eV": 0.99, "band_gap_by_r²SCAN+U+V_in_eV": 2.34, "band_gap_by_r²SCAN+U_with_its_own_U_and_no_V_in_eV": 1.73, "largest_moment_of_an_atom_by_r²SCAN+U+V_in_μB": 4.12}, "notes_on_the_results": {"notes": ["U: Mn1 6.48 and Mn2 6.37 eV. V: Mn–O 1.08 to 1.11 eV at 1.93 Å and 0.63 eV at 2.30 Å, with 1.07 to 1.17 eV at lengths between.", "Raising the d levels of one Mn atom drives electrons out of its shell at 0.109 per eV with the potential held, and at 0.0616 once the other electrons have responded, on average over the Mn atoms. U is roughly the difference of those two rates' reciprocals.", "Occupations of the natural d orbitals, out of 1: Mn1, 5.15 electrons, majority 0.99 × 5 and minority 0.05 × 3, 0.02 × 2; Mn2, 4.93 electrons, majority 1.00 × 4, 0.48 and minority 0.22, 0.10, 0.05 × 3.", "Band gap: U and V give 2.34 eV, the same U alone gives 1.73 eV, and plain r²SCAN gives 1.13 eV.", "Moments within atomic spheres, with U and V, with the same U alone and with neither, in turn: Mn1 4.12, 4.14 and 3.96; Mn2 3.46, 3.54 and 3.26 μB.", "Within 0.3 eV of the k-mesh's band edges, the valence band is 71% O p and 26% Mn d, and the conduction band 53% Mn d and 35% O p. Here d is counted on the 2+ ions' orbitals. So large a U sinks the filled d levels too far: the top came out mostly O p even in oxides whose real top is a 3d shell's, such as LiCoO₂, so this can't show whether the real top is d or p."]}, "run_times": {"this_calculation": ["r²SCAN+U+V self-consistent Hubbard parameters by finite-difference linear response in the cell and a supercell, with ground states and bands (112 atoms, 1 k-point, spin-polarised): 17 min on 60 vCPUs (AMD EPYC)."]}}